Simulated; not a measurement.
{"material": "amorphous SiO₂/largely crystalline HfO₂ with an oxide layer of In, at 3.6×10¹⁴ cations/cm²", "family": "thinner and thicker dipole layers between amorphous silica and largely crystalline hafnia", "design": {"dopant": "In", "codopant": null, "share": 50, "cations": 4}, "added_cations_1e14_per_cm2": {"In": 3.63}, "method": "Learned potentials made this structure. NEP89 quenched the two films, and PET-MAD relaxed them, and then, with every mass set to 25 u, melted the middle of the stack at 5000 K, held it at 3200 K for 4.5 ps, cooled it to 1400 K in 9 ps and then to 100 K, and relaxed it. r²SCAN at 500 eV (PAW, Γ point, dipole correction) then relaxed it for up to 12 steps, towards 0.12 eV/Å. Atoms tagged 0 stayed where the potentials put them, and those tagged 2 moved as one body. The undoped stacks' and crystalline oxides' values were calculated beforehand in the DFT code, with the same PAW files. A threshold shift is the vacuum step of a blank, which is the same stack with a layer of HfO₂, less this stack's. The blank's layer has as many cations as this one. What HSE06 adds to the blank is taken from a blank with eight. No cell was tested for whether bonds still join the silica to the hafnia.", "check_against_measurements": "At this dose the method failed its check. With La, Al and Y, mean shifts from the blank were 0.165 V off, where predicting no shift gives 0.166, though the three came out in the measured order. From the stack with no layer, which wasn't the check's zero, they were 0.05 V off. The measured values were interpolated or scaled from other doses, and the other elements and quantities are unchecked at this one. No measured shift was compared for In.", "limits": "There is no silicon channel, gate metal or fixed charge, and the layer was put at the interface by hand. The potentials have no explicit long-range electrostatics. PET-MAD's energies favour large dipoles more than r²SCAN's do, so it probably exaggerates differences between layers. The slab's free faces can set its gap. The melt's height is fixed by an assumed volume for each oxide, which the added thickness mostly repeats.", "note": "This is one small glass. Its step scatters from glass to glass by 0.6 to 1.2 V, depending on the layer, so only the mean of many is a prediction. A state's shares are as the DFT code divides it among the atoms, and another division would give other shares.", "zero_of_the_shifts": "The blank only adds HfO₂ to HfO₂, which should shift nothing, yet its vacuum step lies 0.21 ± 0.05 V from that of the stack with no layer, for an unknown cause. So the zero of these shifts is unsure by about that much, and those from the blank were mostly more negative than the measured ones. This layer's mean shift is negative from the blank and positive from the stack with no layer, so the calculation doesn't show which way it moves a threshold.", "threshold_shift_of_all_cells_V": {"mean": -0.152, "standard_error": 0.062, "cells": 127, "mean_from_the_stack_with_no_layer": 0.06}, "r2SCAN": {"vacuum_step_hafnia_less_silica_eV": -1.466, "slab_gap_eV": 2.976, "highest_filled_state_shares": {"O": 0.96, "Si": 0.0, "Hf": 0.04, "In": 0.0}, "lowest_empty_state_shares": {"O": 0.5, "Si": 0.0, "Hf": 0.13, "In": 0.37}, "threshold_shift_V": 0.788, "largest_force_left_eV_per_angstrom": 0.048, "dopants": {"In": {"effective_coordination_number": 4.4, "oxygen_bond_angstrom": 2.109, "share_of_its_oxygens_on_Si": 0.28, "share_of_its_oxygens_on_Hf": 0.89}}, "Si_O_Si_bridges": 39, "oxygens_on_one_Si": 18, "O_O_bonds": 0}, "structure_from_the_learned_potentials": {"cell_angstrom": [10.5, 10.5, 28.0], "elements": "O Si O Si O O O O O O Si O Si O O O O Si O Si O O O Si O O Si O O O O Si Si Si O O Si O Si O O O O O O O Si Si Si O Si O Si Si O Si O O O O Si O Si Si O O O O O O Si O O Hf O O O O O O O Hf O O Hf O O Hf Hf Hf Hf O O O O O Hf O O O O O Hf O Hf Hf Hf O Hf O Hf Hf O O O Hf O Hf Hf O O O O Hf O O O O O O Hf O O Hf O O Hf O O Hf Hf O O O In O In In O O O O O In", "tags": "1000110001011011010110111001100111110001110011100010011110000100000001001121121222111222111222112121122121211221121121122122122221122211211222111111111111", "positions_angstrom": [[1.546, 3.754, 9.892], [8.499, 0.38, 6.661], [6.005, 5.307, 8.254], [9.253, 5.872, 7.196], [6.082, 2.434, 12.109], [6.998, 3.6, 10.078], [2.183, 1.842, 8.442], [8.112, 10.235, 8.105], [0.698, 2.908, 6.522], [6.171, 9.06, 9.624], [9.8, 2.844, 7.369], [9.385, 5.391, 10.757], [1.033, 2.204, 9.55], [5.594, 0.103, 7.635], [2.93, 3.45, 12.029], [9.37, 10.108, 12.56], [1.512, 9.627, 8.111], [6.311, 8.034, 10.862], [10.091, 1.973, 8.705], [8.795, 6.724, 10.085], [4.32, 4.062, 9.904], [7.318, 10.379, 5.649], [6.869, 0.996, 9.992], [1.872, 3.689, 13.221], [7.131, 8.726, 12.097], [7.854, 5.862, 6.364], [1.434, 7.113, 6.347], [1.254, 7.935, 14.815], [2.777, 8.373, 10.068], [1.994, 0.681, 6.082], [9.397, 4.352, 7.735], [8.756, 8.635, 12.295], [2.206, 8.885, 13.879], [2.899, 4.3, 10.629], [6.333, 4.596, 16.391], [4.874, 7.511, 11.384], [5.011, 2.874, 6.446], [5.503, 6.865, 6.146], [4.252, 7.87, 6.154], [7.178, 6.76, 10.364], [2.589, 7.969, 12.612], [8.671, 2.317, 11.708], [9.069, 6.907, 8.46], [4.816, 9.271, 5.438], [9.375, 8.026, 10.909], [2.12, 5.175, 13.745], [5.79, 1.712, 13.513], [2.5, 8.381, 8.502], [2.096, 2.129, 6.838], [8.59, 2.023, 6.639], [3.267, 7.402, 11.258], [5.71, 4.23, 5.865], [5.738, 3.947, 9.13], [7.2, 5.507, 15.276], [4.928, 2.605, 14.646], [7.209, 2.236, 10.958], [9.919, 1.638, 14.731], [1.685, 7.072, 7.967], [0.053, 6.23, 6.228], [9.991, 10.393, 6.355], [1.025, 9.971, 6.581], [2.039, 2.512, 14.366], [6.66, 10.376, 8.817], [6.28, 5.552, 6.653], [3.852, 8.416, 7.621], [5.303, 1.534, 5.564], [3.381, 3.003, 6.412], [5.571, 2.79, 7.991], [1.128, 8.597, 5.752], [0.895, 1.371, 10.926], [5.718, 0.02, 6.012], [2.946, 6.941, 5.661], [7.049, 1.633, 17.096], [5.473, 2.66, 16.619], [6.375, 9.193, 20.742], [0.309, 5.989, 16.122], [7.874, 4.656, 14.091], [6.373, 3.946, 20.743], [4.513, 10.297, 18.905], [8.126, 3.62, 22.554], [8.125, 8.872, 22.555], [4.623, 5.061, 21.037], [3.766, 6.905, 16.134], [1.906, 0.845, 16.379], [9.985, 9.687, 18.089], [9.874, 9.194, 20.738], [1.132, 1.178, 22.502], [8.124, 10.309, 21.029], [10.457, 1.206, 12.682], [2.187, 6.008, 15.49], [9.745, 7.633, 15.458], [9.877, 1.22, 20.548], [4.626, 1.178, 22.501], [2.871, 3.947, 20.744], [6.238, 6.718, 14.739], [9.457, 9.526, 16.047], [4.626, 10.308, 21.03], [6.701, 9.702, 15.942], [1.122, 3.618, 22.562], [4.38, 0.832, 16.472], [2.354, 4.228, 16.479], [6.374, 6.47, 20.552], [2.874, 7.724, 22.133], [8.128, 5.189, 18.883], [2.874, 2.471, 22.129], [2.955, 0.892, 18.196], [9.875, 2.474, 22.13], [1.232, 10.264, 18.873], [9.858, 5.725, 17.987], [1.12, 8.871, 22.556], [1.124, 5.059, 21.036], [0.688, 2.41, 16.148], [1.649, 10.398, 13.569], [2.877, 1.224, 20.541], [10.01, 7.736, 17.76], [2.818, 4.198, 18.418], [4.62, 3.618, 22.557], [5.265, 8.137, 15.647], [3.356, 0.874, 14.734], [9.877, 3.943, 20.743], [8.117, 1.181, 22.499], [1.074, 5.155, 18.921], [1.13, 6.431, 22.505], [1.123, 10.31, 21.028], [3.554, 9.222, 14.78], [2.879, 6.474, 20.549], [2.873, 9.199, 20.747], [9.874, 6.47, 20.552], [8.126, 6.43, 22.507], [1.55, 2.495, 18.394], [8.224, 0.679, 15.72], [6.372, 1.221, 20.543], [4.626, 8.868, 22.555], [6.375, 7.722, 22.134], [7.204, 1.351, 14.188], [8.202, 10.058, 18.881], [9.875, 7.726, 22.131], [4.531, 5.137, 18.874], [5.885, 7.866, 17.562], [6.372, 2.473, 22.127], [8.126, 5.06, 21.034], [4.624, 6.428, 22.511], [9.789, 1.164, 17.291], [0.314, 3.422, 12.81], [9.961, 2.536, 18.889], [4.721, 0.532, 13.307], [6.313, 9.937, 18.052], [6.298, 6.018, 18.322], [8.308, 6.298, 16.228], [9.934, 3.758, 17.227], [9.095, 7.709, 13.594], [4.144, 2.646, 18.145], [2.781, 5.891, 10.944], [8.962, 4.35, 12.407]]}, "structure_after_r2SCAN": {"cell_angstrom": [10.5, 10.5, 28.0], "elements": "O Si O Si O O O O O O Si O Si O O O O Si O Si O O O Si O O Si O O O O Si Si Si O O Si O Si O O O O O O O Si Si Si O Si O Si Si O Si O O O O Si O Si Si O O O O O O Si O O Hf O O O O O O O Hf O O Hf O O Hf Hf Hf Hf O O O O O Hf O O O O O Hf O Hf Hf Hf O Hf O Hf Hf O O O Hf O Hf Hf O O O O Hf O O O O O O Hf O O Hf O O Hf O O Hf Hf O O O In O In In O O O O O In", "tags": "1000110001011011010110111001100111110001110011100010011110000100000001001121121222111222111222112121122121211221121121122122122221122211211222111111111111", "positions_angstrom": [[1.524, 3.763, 9.843], [8.499, 0.38, 6.661], [6.005, 5.307, 8.254], [9.253, 5.872, 7.196], [6.007, 2.488, 12.025], [7.02, 3.608, 10.048], [2.183, 1.842, 8.442], [8.112, 10.235, 8.105], [0.698, 2.908, 6.522], [6.172, 9.037, 9.589], [9.8, 2.844, 7.369], [9.429, 5.434, 10.732], [1.029, 2.202, 9.535], [5.594, 0.103, 7.635], [2.907, 3.431, 11.959], [9.281, 10.104, 12.579], [1.512, 9.627, 8.111], [6.288, 8.014, 10.829], [10.091, 1.973, 8.705], [8.793, 6.746, 10.068], [4.322, 4.06, 9.887], [7.318, 10.379, 5.649], [6.828, 0.987, 9.989], [1.8, 3.671, 13.101], [7.071, 8.732, 12.068], [7.854, 5.862, 6.364], [1.434, 7.113, 6.347], [1.176, 7.921, 14.728], [2.771, 8.388, 10.064], [1.994, 0.681, 6.082], [9.397, 4.352, 7.735], [8.694, 8.64, 12.247], [2.135, 8.855, 13.791], [2.883, 4.294, 10.57], [6.221, 4.564, 16.248], [4.858, 7.473, 11.345], [5.011, 2.874, 6.446], [5.503, 6.865, 6.146], [4.252, 7.87, 6.154], [7.179, 6.741, 10.369], [2.563, 7.898, 12.575], [8.626, 2.281, 11.672], [9.069, 6.907, 8.46], [4.816, 9.271, 5.438], [9.331, 8.087, 10.852], [2.029, 5.157, 13.628], [5.685, 1.747, 13.408], [2.5, 8.381, 8.502], [2.096, 2.129, 6.838], [8.59, 2.023, 6.639], [3.254, 7.374, 11.215], [5.71, 4.23, 5.865], [5.738, 3.947, 9.13], [7.106, 5.466, 15.141], [4.795, 2.614, 14.534], [7.173, 2.236, 10.927], [9.828, 1.629, 14.614], [1.685, 7.072, 7.967], [0.053, 6.23, 6.228], [9.991, 10.393, 6.355], [1.025, 9.971, 6.581], [1.938, 2.472, 14.223], [6.66, 10.376, 8.817], [6.28, 5.552, 6.653], [3.852, 8.416, 7.621], [5.303, 1.534, 5.564], [3.381, 3.003, 6.412], [5.571, 2.79, 7.991], [1.128, 8.597, 5.752], [0.899, 1.361, 10.902], [5.718, 0.02, 6.012], [2.946, 6.941, 5.661], [6.939, 1.588, 16.972], [5.37, 2.629, 16.501], [6.226, 9.128, 20.556], [0.219, 5.946, 15.988], [7.802, 4.589, 13.993], [6.223, 3.881, 20.557], [4.361, 10.222, 18.728], [7.976, 3.555, 22.368], [7.976, 8.807, 22.369], [4.474, 4.996, 20.851], [3.704, 6.851, 15.969], [1.813, 0.829, 16.223], [9.845, 9.634, 17.937], [9.724, 9.13, 20.553], [0.982, 1.113, 22.316], [7.974, 10.244, 20.843], [10.4, 1.192, 12.621], [2.093, 5.988, 15.358], [9.667, 7.591, 15.342], [9.728, 1.155, 20.362], [4.476, 1.113, 22.315], [2.722, 3.882, 20.558], [6.157, 6.666, 14.567], [9.355, 9.484, 15.9], [4.476, 10.243, 20.844], [6.618, 9.671, 15.729], [0.973, 3.553, 22.376], [4.31, 0.795, 16.331], [2.229, 4.181, 16.317], [6.225, 6.406, 20.366], [2.724, 7.659, 21.948], [7.974, 5.134, 18.707], [2.724, 2.406, 21.943], [2.82, 0.836, 18.041], [9.725, 2.409, 21.944], [1.1, 10.212, 18.699], [9.72, 5.678, 17.826], [0.97, 8.806, 22.37], [0.975, 4.994, 20.85], [0.607, 2.406, 16.011], [1.578, 10.355, 13.454], [2.727, 1.159, 20.356], [9.913, 7.689, 17.607], [2.679, 4.147, 18.255], [4.47, 3.553, 22.372], [5.192, 8.093, 15.469], [3.278, 0.846, 14.598], [9.728, 3.878, 20.557], [7.968, 1.116, 22.313], [0.929, 5.088, 18.751], [0.981, 6.366, 22.32], [0.974, 10.246, 20.842], [3.483, 9.214, 14.674], [2.729, 6.409, 20.363], [2.723, 9.134, 20.561], [9.724, 6.405, 20.366], [7.977, 6.365, 22.321], [1.394, 2.449, 18.225], [8.135, 0.65, 15.572], [6.223, 1.156, 20.357], [4.476, 8.803, 22.369], [6.226, 7.657, 21.948], [7.089, 1.416, 14.109], [8.046, 9.986, 18.7], [9.725, 7.661, 21.945], [4.389, 5.094, 18.684], [5.799, 7.857, 17.377], [6.223, 2.408, 21.941], [7.977, 4.995, 20.848], [4.475, 6.363, 22.325], [9.668, 1.113, 17.144], [0.246, 3.421, 12.7], [9.795, 2.496, 18.707], [4.651, 0.541, 13.172], [6.164, 9.962, 17.829], [6.152, 5.997, 18.139], [8.206, 6.264, 16.092], [9.795, 3.726, 17.044], [9.026, 7.635, 13.483], [4.0, 2.594, 17.997], [2.759, 5.881, 10.87], [8.902, 4.35, 12.312]]}, "run_times": ["melt and quench of 2 cells with the learned potential PET-MAD, 64 runs (154 atoms): 1,990 to 5,156 s each on 4 vCPUs (AMD EPYC, Intel Xeon).", "r²SCAN relaxation, 127 runs (154 atoms): 94 to 569 s each on 16 vCPUs (AMD EPYC, Intel Xeon).", "HSE06 single point, 4 runs (154 atoms): 332 to 412 s each on 16 vCPUs (AMD EPYC)."]}